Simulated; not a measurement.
{"formula": "WO3", "space_group": "P2_1/c", "property": "a U for most anions' p and metals' d shells, and the gap", "method": {"name": "ACBN0, starting from the crystal as relaxed in r²SCAN", "program": "Octopus 16.4; Quantum ESPRESSO 7.5", "run_in": "PBEsol+U by ACBN0", "as_run": ["Octopus calculated a U, less its J, for each shell below, from its own orbitals and occupations by ACBN0, self-consistently in PBEsol, without spin or spin–orbit coupling and with no atom moved."], "by_quantity": ["band gap: PBEsol with ACBN0's U's"], "in_general": "ACBN0 gives most anions' p shells and most metals' filled or filling d shells a U, from their Hartree–Fock energy, self-consistently in PBEsol without spin–orbit coupling. Its orbitals aren't orthogonalised, which can change gaps by 1 eV. A magnet starts from its ground state's order, and its orbitals' states aren't searched. On 67 crystals, four magnetic, our tests missed measured gaps by 0.5 eV on average, and by up to 2.4. Octopus calculates the U's and the bands, and Quantum ESPRESSO checks the gap with the same U's. Our own scripts read the gaps from them."}, "notes": ["Octopus calculated a U, less its J, for each shell below, from its own orbitals and occupations by ACBN0, self-consistently in PBEsol, without spin or spin–orbit coupling and with no atom moved.", "The band edges were sought on the k-mesh, and at the ground state's own edges and nearest valleys."], "structure": {"cell": {"a": 7.341, "b": 7.554, "c": 10.603, "beta": 133.12}, "sites": [["W", "4e", 0.0331, 0.0301, 0.2807], ["W", "4e", 0.4688, 0.5255, 0.7168], ["O", "4e", 0.0229, 0.2406, 0.7353], ["O", "4e", 0.2134, 0.0106, 0.9951], ["O", "4e", 0.2238, 0.0355, 0.5055], ["O", "4e", 0.2787, 0.5339, 0.2787], ["O", "4e", 0.2801, 0.5336, 0.7807], ["O", "4e", 0.5026, 0.7405, 0.2206]], "relaxed_in": "r²SCAN", "starting_structure": "a measured one from the Crystallography Open Database"}, "values": {"band_gap_by_ACBN0_in_eV": 2.81, "mean_U_of_the_most_electronegative_anion's_p_shell_by_ACBN0_in_eV": 8.3}, "notes_on_the_results": {"notes": ["Hubbard U: W1 5d 1.30, W2 5d 1.28, O1 2p 8.20, O2 2p 8.28, O3 2p 8.27, O4 2p 8.29, O5 2p 8.33 and O6 2p 8.20 eV. No other shell gets one. A state counts towards a U by its share on that shell, so the U is smaller, often by half, where the shell's band mixes with another.", "Band gap: those U's give 2.81 eV (Quantum ESPRESSO, which checks it, gives 2.86 eV). It is direct. In plain PBEsol, on the same structure, the gap is 1.64 eV."]}, "run_times": {"this_calculation": ["Octopus, PBEsol ACBN0 self-consistent DFT+U ground state with a second run without U (32 atoms, 2×2×2 k-mesh, 44×46×46 real-space grid): 68 min on 16 vCPUs (AMD EPYC)."]}}